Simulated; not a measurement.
{"material": "amorphous SiO₂/largely crystalline HfO₂ with an oxide layer of 75% Pb and 25% Sm", "family": "dipole layers between amorphous silica and largely crystalline hafnia", "design": {"dopant": "Pb", "codopant": "Sm", "share": 25}, "added_cations_1e14_per_cm2": {"Pb": 5.44, "Sm": 1.81}, "method": "Learned potentials made this structure. NEP89 quenched the two films, and PET-MAD relaxed them, and then, with every mass set to 25 u, melted the middle of the stack at 5000 K, held it at 3200 K for 4.5 ps, cooled it to 1400 K in 9 ps and then to 100 K, and relaxed it. r²SCAN in our DFT code at 500 eV (PAW, Γ point, dipole correction) then relaxed it for up to 12 steps, towards 0.12 eV/Å. Atoms tagged 0 stayed where the potentials put them, and those tagged 2 moved as one body. The undoped stacks' and crystalline oxides' values were calculated beforehand in our DFT code, with the same PAW files. A threshold shift is the vacuum step of a blank, which is the same stack with a layer of HfO₂, less this stack's. The learned potential is poor for open 4f shells, so it melted Y in place of Sm, and only the DFT relaxation tells the two apart. There Sm is trivalent, with its 4f electrons held in the core, so their levels are left out of the gap.", "check_against_measurements": "This method missed its check: for six elements, differences between mean shifts were 0.32 V off, where 0.25 was allowed and predicting no change gives 0.44. That supports a large change's direction, and not its size. The other quantities are unchecked. No measured shift was compared for Pb. No measured shift was compared for Sm.", "limits": "There is no silicon channel, gate metal or fixed charge, and the layer was put at the interface by hand. The potentials have no explicit long-range electrostatics. PET-MAD's energies favour large dipoles more than r²SCAN's do, so it probably exaggerates differences between layers. The slab's free faces can set its gap. The melt's height is fixed by an assumed volume for each oxide, which the added thickness mostly repeats.", "note": "This is one small glass. Its step scatters from glass to glass by 0.6 to 1.2 V, depending on the layer, so only the mean of many is a prediction. A state's shares are as our DFT code divides it among the atoms, and another division would give other shares.", "caution": "Some of these results are doubtful; see the notes after them.", "zero_of_the_shifts": "The blank only adds HfO₂ to HfO₂, which should shift nothing, yet its vacuum step lies 0.26 ± 0.05 V from that of the stack with no layer, for an unknown cause. So the zero of these shifts is unsure by about that much, and those from the blank were mostly more negative than the measured ones.", "threshold_shift_of_all_cells_V": {"mean": -0.701, "standard_error": 0.072, "cells": 126, "mean_from_the_stack_with_no_layer": -0.436}, "r2SCAN": {"vacuum_step_hafnia_less_silica_eV": -1.167, "slab_gap_eV": 2.987, "highest_filled_state_shares": {"O": 0.79, "Si": 0.02, "Hf": 0.01, "Pb": 0.18, "Sm": 0.01}, "lowest_empty_state_shares": {"O": 0.34, "Si": 0.02, "Hf": 0.01, "Pb": 0.62, "Sm": 0.01}, "threshold_shift_V": -0.455, "largest_force_left_eV_per_angstrom": 0.068, "dopants": {"Pb": {"effective_coordination_number": 3.49, "oxygen_bond_angstrom": 2.332, "share_of_its_oxygens_on_Si": 0.42, "share_of_its_oxygens_on_Hf": 0.53}, "Sm": {"effective_coordination_number": 5.48, "oxygen_bond_angstrom": 2.321, "share_of_its_oxygens_on_Si": 0.44, "share_of_its_oxygens_on_Hf": 0.44}}, "Si_O_Si_bridges": 44, "oxygens_on_one_Si": 8, "O_O_bonds": 0}, "structure_from_the_learned_potentials": {"cell_angstrom": [10.5, 10.5, 30.0], "elements": "O Si O Si O O O Si Si Si Si O O O O O O O Si O O O O O O O O Si Si O O O Si Si Si Si O O O O O Si O Si Si O O Si O O O Si Si Si O O Si O O O O O O O O O O Si Si O O Si O O O O Hf O Hf O Hf O O O O O O O Hf O O O O Hf O Hf Hf Hf Hf Hf O O O O O O O O Hf Hf O O O O O O O O Hf Hf O O Hf O Hf O O Hf O Hf O Hf O O Hf O Hf O Hf Hf O Hf O O O Pb O Pb O Sm Pb O Pb Sm O Pb O O Pb O O", "tags": "11100011011101111000110011011101001011001111000111100000000100000100000112211211111112122112122122112222121111211122211212222222211211212212112211111111111111111", "positions_angstrom": [[5.104, 4.72, 15.01], [2.232, 3.004, 12.058], [6.978, 2.179, 10.376], [8.991, 2.382, 6.592], [5.299, 9.043, 7.492], [9.316, 6.219, 5.506], [1.149, 2.014, 12.708], [10.339, 10.347, 10.678], [4.609, 7.704, 8.075], [0.914, 5.2, 10.386], [7.937, 2.712, 13.374], [1.46, 0.013, 10.408], [9.418, 9.768, 7.854], [10.166, 10.446, 12.28], [7.399, 5.488, 10.373], [1.85, 6.566, 10.348], [4.042, 5.212, 10.026], [3.86, 3.095, 8.38], [1.38, 1.75, 6.952], [6.755, 5.609, 5.499], [1.325, 4.41, 11.819], [4.339, 7.727, 9.679], [10.026, 8.776, 5.506], [5.055, 3.831, 6.24], [8.388, 3.758, 12.208], [9.186, 0.794, 9.942], [8.08, 2.36, 7.946], [3.493, 6.665, 10.622], [6.592, 5.03, 14.458], [6.387, 5.27, 12.844], [10.437, 7.407, 7.704], [6.601, 1.791, 13.147], [5.292, 5.45, 6.173], [2.692, 6.386, 6.524], [2.58, 0.935, 9.68], [8.342, 5.941, 9.132], [3.784, 6.913, 12.149], [9.889, 5.539, 9.872], [0.071, 2.704, 6.865], [8.96, 0.892, 5.888], [1.664, 4.068, 9.488], [0.07, 1.044, 13.437], [10.232, 6.738, 14.918], [8.79, 6.97, 14.249], [9.948, 10.167, 6.356], [8.339, 5.241, 7.692], [8.464, 3.611, 5.674], [7.79, 1.399, 9.241], [8.353, 8.509, 14.385], [8.716, 6.363, 12.683], [3.486, 3.381, 12.996], [4.161, 2.634, 6.858], [5.199, 0.071, 8.007], [8.218, 5.172, 6.072], [0.951, 0.298, 6.353], [2.693, 2.35, 6.186], [10.4, 7.28, 6.073], [2.547, 5.174, 7.617], [3.906, 0.121, 8.985], [10.121, 8.821, 10.155], [8.208, 7.57, 8.973], [5.4, 6.366, 7.54], [3.919, 6.022, 5.489], [6.625, 0.3, 8.714], [1.715, 1.569, 8.515], [2.987, 2.061, 10.826], [4.995, 1.237, 6.88], [9.597, 8.398, 8.704], [3.162, 4.442, 8.944], [3.12, 7.67, 7.418], [1.366, 6.71, 5.672], [7.765, 5.253, 11.953], [5.329, 2.606, 20.799], [1.786, 9.693, 24.506], [1.787, 6.195, 24.511], [5.343, 4.285, 18.96], [3.994, 4.531, 20.423], [1.784, 2.692, 24.507], [3.957, 7.958, 16.78], [0.194, 6.186, 20.866], [6.209, 9.665, 18.819], [0.13, 4.447, 18.816], [5.791, 2.806, 16.999], [2.111, 6.966, 17.271], [4.64, 6.119, 17.068], [4.191, 4.445, 22.497], [5.336, 9.667, 20.816], [9.441, 4.45, 22.496], [2.937, 7.944, 24.082], [2.693, 9.717, 20.507], [10.065, 9.74, 20.718], [9.444, 7.943, 22.498], [10.459, 1.415, 18.617], [2.933, 0.943, 24.079], [6.712, 0.946, 22.694], [1.371, 2.759, 19.214], [0.351, 9.693, 22.977], [5.602, 6.194, 22.981], [3.789, 8.1, 20.54], [9.34, 7.844, 20.332], [9.438, 0.949, 22.494], [1.466, 4.445, 22.692], [9.477, 9.697, 24.445], [9.475, 2.697, 24.447], [2.738, 4.329, 18.595], [9.479, 6.195, 24.453], [4.367, 7.853, 14.794], [2.774, 6.326, 20.256], [1.329, 6.109, 18.869], [9.35, 4.508, 20.429], [6.716, 4.446, 22.691], [2.753, 2.763, 20.713], [0.053, 2.685, 20.867], [9.201, 1.832, 13.808], [4.187, 0.944, 22.497], [7.038, 6.194, 24.51], [4.228, 9.696, 24.455], [8.179, 6.066, 20.369], [6.355, 2.429, 18.962], [8.183, 0.945, 24.079], [3.856, 0.613, 14.657], [4.228, 6.192, 24.45], [8.187, 7.944, 24.081], [1.471, 7.944, 22.691], [2.934, 4.442, 24.081], [7.035, 2.697, 24.508], [6.718, 7.943, 22.693], [5.598, 2.696, 22.981], [7.037, 9.693, 24.508], [9.329, 1.047, 20.138], [2.506, 9.322, 16.218], [5.599, 9.694, 22.982], [7.608, 0.693, 19.092], [7.687, 8.479, 19.405], [0.348, 2.695, 22.978], [8.098, 3.069, 19.835], [8.185, 4.445, 24.08], [1.462, 0.944, 22.69], [3.735, 0.931, 20.349], [0.35, 6.196, 22.981], [2.601, 1.357, 18.521], [4.298, 4.204, 17.132], [4.193, 7.95, 22.5], [4.225, 2.694, 24.449], [7.536, 6.172, 15.072], [3.138, 5.74, 13.906], [3.155, 3.018, 15.982], [5.561, 0.966, 11.382], [10.361, 7.485, 18.665], [4.872, 2.456, 14.61], [6.321, 9.307, 14.647], [4.63, 8.23, 18.762], [2.789, 9.339, 13.873], [2.302, 1.0, 16.307], [0.756, 0.454, 14.754], [0.206, 8.371, 16.443], [5.249, 6.213, 20.846], [7.379, 3.592, 14.647], [6.592, 6.367, 18.771], [5.859, 9.165, 16.853], [5.062, 0.858, 18.823]]}, "structure_after_r2SCAN": {"cell_angstrom": [10.5, 10.5, 30.0], "elements": "O Si O Si O O O Si Si Si Si O O O O O O O Si O O O O O O O O Si Si O O O Si Si Si Si O O O O O Si O Si Si O O Si O O O Si Si Si O O Si O O O O O O O O O O Si Si O O Si O O O O Hf O Hf O Hf O O O O O O O Hf O O O O Hf O Hf Hf Hf Hf Hf O O O O O O O O Hf Hf O O O O O O O O Hf Hf O O Hf O Hf O O Hf O Hf O Hf O O Hf O Hf O Hf Hf O Hf O O O Pb O Pb O Sm Pb O Pb Sm O Pb O O Pb O O", "tags": "11100011011101111000110011011101001011001111000111100000000100000100000112211211111112122112122122112222121111211122211212222222211211212212112211111111111111111", "positions_angstrom": [[4.834, 4.912, 14.896], [2.075, 2.993, 12.051], [7.011, 2.125, 10.428], [8.991, 2.382, 6.592], [5.299, 9.043, 7.492], [9.316, 6.219, 5.506], [0.949, 2.013, 12.66], [10.306, 10.354, 10.645], [4.609, 7.704, 8.075], [0.88, 5.192, 10.354], [7.686, 2.887, 13.365], [1.432, 0.001, 10.411], [9.418, 9.768, 7.854], [9.992, 10.472, 12.222], [7.314, 5.516, 10.3], [1.825, 6.548, 10.323], [4.022, 5.214, 10.041], [3.86, 3.095, 8.38], [1.38, 1.75, 6.952], [6.755, 5.609, 5.499], [1.176, 4.39, 11.781], [4.326, 7.718, 9.673], [10.026, 8.776, 5.506], [5.055, 3.831, 6.24], [8.208, 3.91, 12.217], [9.213, 0.813, 9.865], [8.08, 2.36, 7.946], [3.465, 6.673, 10.625], [6.31, 5.196, 14.362], [6.167, 5.359, 12.731], [10.437, 7.407, 7.704], [6.324, 1.993, 13.177], [5.292, 5.45, 6.173], [2.692, 6.386, 6.524], [2.56, 0.926, 9.69], [8.342, 5.941, 9.132], [3.713, 6.978, 12.149], [9.858, 5.541, 9.854], [0.071, 2.704, 6.865], [8.96, 0.892, 5.888], [1.657, 4.067, 9.47], [-0.221, 1.123, 13.35], [9.739, 7.237, 14.872], [8.328, 7.312, 14.098], [9.948, 10.167, 6.356], [8.339, 5.241, 7.692], [8.464, 3.611, 5.674], [7.787, 1.393, 9.236], [7.689, 8.776, 14.043], [8.446, 6.565, 12.598], [3.28, 3.378, 13.021], [4.161, 2.634, 6.858], [5.199, 0.071, 8.007], [8.218, 5.172, 6.072], [0.951, 0.298, 6.353], [2.693, 2.35, 6.186], [10.4, 7.28, 6.073], [2.547, 5.174, 7.617], [3.906, 0.121, 8.985], [10.114, 8.816, 10.154], [8.208, 7.57, 8.973], [5.4, 6.366, 7.54], [3.919, 6.022, 5.489], [6.625, 0.3, 8.714], [1.715, 1.569, 8.515], [2.902, 2.051, 10.853], [4.995, 1.237, 6.88], [9.597, 8.398, 8.704], [3.162, 4.442, 8.944], [3.12, 7.67, 7.418], [1.366, 6.71, 5.672], [7.572, 5.382, 11.905], [4.202, 2.59, 20.95], [0.624, 9.716, 24.648], [0.624, 6.218, 24.652], [4.217, 4.293, 19.152], [2.838, 4.573, 20.574], [0.622, 2.716, 24.648], [3.127, 7.955, 16.862], [-0.91, 6.211, 20.995], [5.141, 9.68, 19.035], [-0.971, 4.477, 18.936], [4.882, 2.896, 17.18], [1.173, 7.188, 17.579], [3.521, 6.02, 16.884], [3.029, 4.468, 22.639], [4.196, 9.686, 20.959], [8.278, 4.474, 22.638], [1.774, 7.967, 24.224], [1.601, 9.757, 20.546], [8.983, 9.755, 20.895], [8.282, 7.966, 22.639], [9.352, 1.409, 18.817], [1.771, 0.966, 24.221], [5.549, 0.969, 22.835], [0.235, 2.78, 19.315], [-0.812, 9.716, 23.119], [4.439, 6.218, 23.123], [2.673, 8.126, 20.655], [8.277, 7.87, 20.455], [8.275, 0.973, 22.636], [0.304, 4.468, 22.834], [8.315, 9.72, 24.587], [8.313, 2.72, 24.588], [1.624, 4.381, 18.666], [8.316, 6.218, 24.594], [3.789, 7.944, 14.894], [1.649, 6.346, 20.408], [0.226, 6.171, 18.988], [8.264, 4.529, 20.568], [5.553, 4.469, 22.833], [1.616, 2.803, 20.822], [-1.054, 2.722, 21.014], [8.927, 1.934, 13.696], [3.025, 0.968, 22.638], [5.876, 6.218, 24.652], [3.066, 9.719, 24.596], [7.083, 6.082, 20.523], [5.287, 2.451, 19.15], [7.02, 0.968, 24.22], [3.466, 0.62, 14.784], [3.066, 6.215, 24.592], [7.025, 7.967, 24.223], [0.308, 7.967, 22.832], [1.771, 4.466, 24.222], [5.872, 2.72, 24.65], [5.556, 7.966, 22.834], [4.435, 2.719, 23.122], [5.874, 9.716, 24.649], [8.231, 1.067, 20.332], [1.795, 9.273, 16.137], [4.436, 9.717, 23.123], [6.508, 0.703, 19.32], [6.584, 8.469, 19.61], [-0.814, 2.718, 23.119], [7.004, 3.092, 20.01], [7.023, 4.468, 24.222], [0.3, 0.967, 22.832], [2.635, 0.982, 20.459], [-0.812, 6.219, 23.123], [1.561, 1.482, 18.596], [3.222, 4.197, 17.315], [3.03, 7.973, 22.641], [3.062, 2.717, 24.591], [7.164, 6.422, 14.95], [2.927, 5.834, 13.899], [2.481, 3.135, 15.862], [5.569, 0.933, 11.434], [9.251, 7.509, 18.768], [4.559, 2.572, 14.752], [5.66, 9.393, 14.896], [3.613, 8.144, 18.907], [2.294, 9.418, 13.838], [1.79, 1.044, 16.336], [0.332, 0.514, 14.716], [-0.488, 8.619, 16.572], [4.125, 6.231, 20.993], [7.166, 3.796, 14.641], [5.52, 6.373, 18.978], [4.929, 9.145, 17.091], [3.972, 0.879, 18.92]]}, "notes_on_the_results": {"known_limit": "Where our DFT code holds a lanthanide's 4f shell in the core, it uses pslibrary's PAW files with an added f projector. That projector was set by agreement with VASP, so a repeat in VASP isn't wholly independent. "}, "run_times": ["melt and quench of 2 cells with the learned potential PET-MAD, 64 runs (161 atoms): 2,015 to 6,331 s each on 4 vCPUs (AMD EPYC, Intel Xeon).", "r²SCAN relaxation in our DFT code, 127 runs (161 atoms): 126 to 974 s each on 16 vCPUs (AMD EPYC, Intel Xeon).", "HSE06 single point in our DFT code, 4 runs (161 atoms): 677 to 1,255 s each on 16 vCPUs (AMD EPYC, Intel Xeon)."]}